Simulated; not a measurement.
{"formula": "CeTiAsO2", "space_group": "Cmcm", "property": "relaxed structure and formation energy", "method": {"name": "r²SCAN", "program": "dft", "known_error": "On oxides and halides in our tests, it missed measured formation enthalpies by 0.07 eV per atom and volumes by 1% on average. Its competing phases and elements may have used any of our builds. Put on one zero, their energies agreed within 0.13 meV per atom in nine of ten, but about one magnetic run in fifty ended in another state."}, "notes": ["A learned potential took the relaxation's first steps, and DFT finished it. No distortion of lower symmetry was looked for, except any that an order of spins or orbitals brings, so the crystal may be unstable against one.", "The hull is built from a list of measured and predicted phases of these elements, in the same method. Most of those were relaxed by a learned potential and then loosely by DFT, which in a few left the potential's cell as it was.", "In our tests the cohesive energies of 22 transition metals missed by 0.4 eV per atom on average, and a compound carries its elements' errors in proportion.", "The states at the Fermi level are averaged over about 0.1 eV.", "Our list of phases has no other structure of this formula, so none was compared.", "r²SCAN leaves the 4f electron of trivalent Ce at the Fermi level, which can make an insulator a metal. A partly filled 4f shell has several states in r²SCAN, and a calculation can end in one that is up to 0.1 eV per atom above the lowest.", "Without a U, r²SCAN can turn an insulating oxide or halide with moments into a metal.", "r²SCAN can give a metal moments that are too large, or that the real one lacks, and can choose the wrong order.", "The moment on Ce is the spin alone, without the orbital moment, which opposes the spin and is usually larger."], "caution": "Some of these results are doubtful; see the notes after them.", "values": {"formation_energy_eV_per_atom": -2.771, "energy_above_hull_meV_per_atom": 0, "cohesive_energy_eV_per_atom": 6.21, "band_gap_eV": 0.0, "states_at_fermi_level_per_eV_per_atom": 0.67, "unenhanced_sommerfeld_coefficient_mJ_per_K2_per_mol_of_atoms": 1.57, "density_g_per_cm3": 6.42, "volume_Å3_per_atom": 15.25, "magnetic_order": "ferromagnetic", "kind_of_order_is_decided_in_this_method": false, "net_moment_μB_per_formula_unit": 0.82, "dimensions_of_bonding": 3, "is_polar": false, "nearest_neighbours_Å": {"Ti–O": 1.91, "Ce–O": 2.45, "Ti–As": 2.63}, "neighbours": {"Ce": "6 O (4 at 2.45 and 2 at 2.50 Å) and 3 As (1 at 3.13 and 2 at 3.22 Å) [2 more As at 4.12 Å]", "Ti": "2 O at 1.91 Å (180° apart) and 4 As at 2.63 Å [TiO₂As₄ octahedron, angles 87 to 93°]", "As": "4 Ti at 2.63 Å and 3 Ce (1 at 3.13 and 2 at 3.22 Å)", "O": "1 Ti at 1.91 Å and 3 Ce (2 at 2.45 and 1 at 2.50 Å)"}, "shortest_distances_of_other_pairs_Å": {"Ti–Ti": 3.55, "Ce–Ti": 3.6, "Ce–Ce": 3.74}, "lowest_mixture_of_other_formulas": [{"formula": "Ce3Ti4O12", "space_group": "Pnma", "share_of_atoms": 0.633, "formation_energy_eV_per_atom": -3.545, "structure_is_by_analogy": true}, {"formula": "CeAs", "space_group": "Fm-3m", "share_of_atoms": 0.2, "formation_energy_eV_per_atom": -1.752, "structure_is_from": "the Materials Project"}, {"formula": "TiAs", "space_group": "P6_3/mmc", "share_of_atoms": 0.133, "formation_energy_eV_per_atom": -1.06, "structure_is_from": "the Materials Project"}, {"formula": "As", "share_of_atoms": 0.033}], "energy_above_that_mixture_meV_per_atom": -34}, "structure": {"cell": {"a": 3.741, "b": 11.49, "c": 7.097}, "sites": [["Ce", "4c", 0, 0.2723, 0.25], ["Ti", "4a", 0, 0, 0], ["As", "4c", 0, 0.5447, 0.25], ["O", "8f", 0, 0.1626, 0.5537]], "relaxed_in": "r²SCAN", "before_relaxation": {"source": "a calculated one from the Alexandria database", "space_group": "Cmcm", "cell": {"a": 3.765, "b": 11.451, "c": 7.041}, "sites": [["Ce", "4c", 0, 0.2724, 0.25], ["Ti", "4a", 0, 0, 0], ["As", "4c", 0, 0.5445, 0.25], ["O", "8f", 0, 0.166, 0.5548]]}}, "notes_on_the_results": {"notes": ["Through its 3 As and 6 O, Ce shares faces with 2 Ce and 2 Ti, edges with 4 Ce and 4 Ti, and corners with 4 Ce and 4 Ti. Through its 4 As and 2 O, Ti shares faces with 2 Ce, edges with 4 Ce and 4 Ti, and corners with 4 Ce and 4 Ti (Ti–As–Ti 157°).", "The formation energy is relative to fcc Ce, ω-Ti (lower in r²SCAN than its usual form), black As (not its usual form) and O₂ molecules.", "The relaxed crystal is itself among the listed phases, one from Alexandria.", "The magnetic order is undecided, since the lowest states are too close to rank with confidence."]}, "run_times": {"relaxation_and_ground_state": ["The learned potential PET-MAD, first guess at the structure, which DFT may not use (10 atoms): 14 s on 4 vCPUs (AMD EPYC).", "r²SCAN single point, 6 runs (10 atoms, spin-polarised): from 43 s (72 k-points) to 2.1 min (270 k-points, light settings) on 4 vCPUs, summing to 8.3 min.", "r²SCAN single point, 8 runs (spin-polarised): from 38 s (20 atoms, 150 k-points, light settings) to 2.0 min (20 atoms, 384 k-points) on 16 vCPUs, summing to 8.8 min.", "r²SCAN relaxation, 2 runs (spin-polarised, 8 steps): 1.7 min (10 atoms, 240 k-points) and 4.5 min (20 atoms, 144 k-points) on 16 vCPUs (AMD EPYC).", "r²SCAN single point (10 atoms, 240 k-points, light settings): 9 s on 4 vCPUs (AMD EPYC).", "r²SCAN single point, 6 runs (spin-polarised): from 20 s (20 atoms, 120 k-points, light settings) to 94 s (20 atoms, 384 k-points) on 16 vCPUs, summing to 4.1 min.", "r²SCAN relaxation, 4 runs (20 atoms, spin-polarised): from 55 s (120 k-points, 5 steps) to 8.8 min (384 k-points, 4 steps) on 16 vCPUs, summing to 14 min.", "r²SCAN single point with band energies (10 atoms, 616 k-points, bands at 724 k-points, spin-polarised): 70 s on 16 vCPUs (AMD EPYC).", "Together these used 9.7 vCPU-hours."]}}